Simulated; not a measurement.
{"material": "amorphous Si₅₇La₂₃Ta₂₀ oxide", "family": "silicate, aluminate and oxynitride glasses", "design": {"Al": 0, "Mg": 0, "Sr": 0, "La": 23, "Y": 0, "Sc": 0, "Ta": 20, "Ti": 0, "nitrogen": 0}, "nominal_atomic_percent": {"Si": 19.09, "La": 7.71, "Ta": 6.7, "O": 66.5}, "method": "A learned potential (a NEP fitted to r²SCAN) cooled 16 melts of about 402 atoms from 3750 K at 7 K/ps in LAMMPS. Anions were kept from pairing in the melts, and any percentage of N in the name is of the anions. The densities and neighbours are the potential's, at 300 K, over the 16 that stayed amorphous. The mean coordination counts the anions around a cation, which lie within 3.2 Å of La, 2.1 Å of Si and 2.6 Å of Ta. The neighbours are counted in the same way. The rest are means over small cells, which the potential quenched faster. r²SCAN in the DFT code relaxed the atoms without spin, in a cell whose volume the potential had set, and HSE06 was run on the result. A gap lies between a cell's highest filled and lowest empty levels at Γ, so tail and defect states count. The formation energy is from the elements' crystals and O₂ and N₂ molecules, with no correction. The quench is many orders of magnitude faster than any real melt's, and the glass has no hydrogen or pores, so a deposited film may be denser or lighter. This composition may crystallise or unmix when it is really melted.", "check_against_measurements": {"summary": "This method's density was compared with 56 measurements on bulk silicate, aluminate and oxynitride glasses, of which 23 were new after the potential's last refit. It was 4% low on average and 11% low at worst, in the only glass with Ta, and a change between two glasses was off by 3.7% (root mean square). Only one glass had Ti, and every one with nitrogen also had Mg, Sr, Sc, Y or La. The number density is the same quantity over the known mean mass, so it has the same errors. No deposited film was compared, and nor was any gap, formation energy or coordination number.", "properties": {"density": {"bar": "met", "least_change_taken_as_resolved": "8%"}, "number density": {"bar": "met", "least_change_taken_as_resolved": "8%"}}}, "density_g_per_cm3": {"mean": 4.272, "standard_error": 0.012}, "atoms_per_nm3": {"mean": 66.241, "standard_error": 0.171}, "mean_coordination": {"mean": 4.995, "standard_error": 0.009}, "formation_energy_ev_per_atom": {"mean": -3.109, "standard_error": 0.01}, "r2scan_gap_ev": {"mean": 4.166, "standard_error": 0.073}, "hse06_gap_ev": {"mean": 5.318, "standard_error": 0.089}, "each_glass_density_g_per_cm3": [4.335, 4.283, 4.317, 4.28, 4.256, 4.301, 4.254, 4.236, 4.305, 4.312, 4.283, 4.142, 4.266, 4.306, 4.248, 4.232], "neighbours": {"La": {"O": {"number": 7.032, "distance_angstrom": 2.571}}, "Si": {"O": {"number": 4.001, "distance_angstrom": 1.63}}, "Ta": {"O": {"number": 5.486, "distance_angstrom": 1.981}}}, "small_cells": {"asked": 6, "relaxed": 6, "with_hse06": 6, "whose_relaxation_ended_early": 0, "with_crystalline_order": 0}, "run_times": ["a learned potential's quench at 7 K/ps in LAMMPS, 4 melts to a run, 4 runs (400 to 403 atoms): 2,841 to 3,022 s each on 4 vCPUs (Intel Xeon).", "a learned potential's quench of 6 small cells in LAMMPS (81 atoms): 307 s on 4 vCPUs (AMD EPYC).", "r²SCAN relaxation, 6 runs (78 to 83 atoms): 47 to 136 s each on 16 vCPUs (AMD EPYC, Intel Xeon).", "r²SCAN single point, 6 runs (78 to 83 atoms): 6 to 12 s each on 16 vCPUs (AMD EPYC).", "HSE06 single point, 6 runs (78 to 83 atoms): 15 to 28 s each on 16 vCPUs (AMD EPYC, Intel Xeon)."]}